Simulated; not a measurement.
{"formula": "K3Ba2NpO6", "space_group": "C2/m", "property": "electric field gradients and quadrupole couplings", "method": {"name": "r²SCAN+U (U = 1 eV on Np)", "program": "dft", "known_error": "In our tests on 74 crystals, none a known magnet or with a U, 83 quadrupole couplings lay typically 10% from the measured ones, but small ones can be far off, and in four salts with nearly degenerate d orbitals Fe's Mössbauer splittings were mostly 1.6 to 3 times too large."}, "notes": ["The gradients are for atoms at rest. Vzz is the tensor's principal value of largest size. A coupling is the size of eQVzz/h, for the isotope's tabulated quadrupole moment Q (Stone, IAEA, INDC(NDS)-0833, 2021). A site's number counts its element's sites in the structure's order.", "Spin–orbit coupling is left out, which can move the gradients at and beside Np. In our tests it moved some heavy elements' by next to nothing, and Bi's in Bi₂Se₃ by over half.", "The gradients are those of the magnetic state, whose order, uneven filling of the orbitals or slight distortion can give a site a gradient or an asymmetry that the structure's symmetry forbids. Where it makes a site's atoms differ, the largest is given. An NQR line leaves out the hyperfine field of that order, which would split it.", "The remaining notes are on the crystal's structure and ground state.", "The ground state's moments on neptunium are the spins alone, without the orbital moments that spin–orbit coupling brings. The real moments on neptunium, and their order, may be quite different, or they may vanish.", "With spin–orbit coupling a gap in r²SCAN+U is usually too narrow, so it needn't be nearer the real one than the gap without.", "r²SCAN+U can choose the wrong magnetic order, or give one to a crystal that really has none."], "caution": "The crystal's structure or ground state is in some doubt; see the notes after the results.", "structure": {"cell": {"a": 6.577, "b": 11.386, "c": 6.539, "beta": 109.57}, "sites": [["K", "2a", 0, 0, 0], ["K", "4g", 0, 0.3417, 0], ["Ba", "4h", 0, 0.1672, 0.5], ["Np", "2d", 0, 0.5, 0.5], ["O", "4i", 0.2868, 0, 0.6924], ["O", "8j", 0.2048, 0.3627, 0.6982]], "relaxed_in": "r²SCAN+U (U = 1 eV on Np)", "starting_structure": "a calculated one from the Alexandria database"}, "values": {"sites": {"K1": {"Vzz_1e21_V_per_m2": -5.05, "asymmetry": 0.67, "Vzz_axis": "at 35° to its shortest bond (to O)", "isotope": "39K", "quadrupole_coupling_size_MHz": 7.37, "highest_NQR_line_MHz": 3.95}, "K2": {"Vzz_1e21_V_per_m2": -3.28, "asymmetry": 0.22, "Vzz_axis": "at 61° to its shortest bond (to O)", "isotope": "39K", "quadrupole_coupling_size_MHz": 4.78, "highest_NQR_line_MHz": 2.41}, "Ba": {"Vzz_1e21_V_per_m2": 18.3, "asymmetry": 0.06, "isotope": "137Ba", "quadrupole_coupling_size_MHz": 104, "highest_NQR_line_MHz": 52.1}, "Np": {"Vzz_1e21_V_per_m2": null}, "O1": {"Vzz_1e21_V_per_m2": 2.0, "asymmetry": 0.02, "isotope": "17O", "quadrupole_coupling_size_MHz": 1.24, "highest_NQR_line_MHz": 0.372}, "O2": {"Vzz_1e21_V_per_m2": 2.03, "asymmetry": 0.48, "isotope": "17O", "quadrupole_coupling_size_MHz": 1.26, "highest_NQR_line_MHz": 0.363}}}, "ground_state": {"method": "r²SCAN+U", "program": "dft", "energy_above_hull_meV_per_atom": 0, "magnetic_order": "ferromagnetic", "kind_of_order_is_decided_in_this_method": false}, "notes_on_the_results": {"notes": ["In 10²¹ V/m², Vzz comes out as +13.1 (asymmetry 0.58) at Np. That isn't given as a value, since the f shell may be partly filled, and this calculation can't be relied on for which of its orbitals are filled.", "The remaining notes are on the crystal's structure and ground state.", "The magnetic order is undecided, since the lowest states are too close to rank with confidence.", "The gap depends on the order: in r²SCAN+U and on the same k-points, another state, with opposed spins and no net moment, has a gap that is 0.11 eV wider.", "The electrons with a U may settle in several states, and this is the lowest that a search found in this cell."]}, "run_times": {"this_property": ["r²SCAN+U single point with electric field gradients (12 atoms, 192 k-points, spin-polarised): 18 s on 16 vCPUs (AMD EPYC)."]}}